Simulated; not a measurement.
{"fragment": "SiH3SiH2", "formula": "Si2H5", "face": "Mo(110)", "about": "Part of a network of reactions for the thermal atomic layer deposition of Mo on itself. The slab was cut from the crystal at rev-vdW-DF2's lattice (a = 3.149 Å), and is 6.7 Å thick, with its lowest 50% of atoms held. In rev-vdW-DF2's tests of this slab with Cl, CO and an adatom, a finer k-mesh than the energies' moved an energy of adsorption by up to 0.03 eV (1.5%), a wider cell (where the site was the same) by 0.02 eV (0.8%), and more held layers by 0.02 eV (0.9%), where the percentages are of those energies' mean size. ", "method": "Plane-wave PAW DFT. rev-vdW-DF2 made the structures and vibrations, from starts that learned potentials proposed, and r²SCAN+rVV10, optB88-vdW and RPBE are single points on those structures. optB88-vdW is close kin to rev-vdW-DF2, so their agreement shows little, and RPBE has no dispersion, so it binds large fragments too weakly. A star marks what is adsorbed. Each fragment is alone in its cell on a clean face, where a film that grows is crowded and rough. Energies are electronic, with no zero-point energy unless they say so. The slab is Mo64, with its lowest 32 atoms held, in a cell of 1.12 nm² by 25 Å, with a dipole correction. Its k-mesh is 2×2 shifted for structures and 3×3 for energies, which are extrapolated from a Gaussian smearing of 0.2 eV. Each energy had a search for lower electronic states. rev-vdW-DF2's also tested for a magnet, and the other methods have spin only where it found one. Free molecules and solids were relaxed in rev-vdW-DF2 too, in cells and meshes of their own, and each method has one cutoff for them and the slab. Atoms count as bonded within 1.22 times the sum of their covalent radii plus 0.1 Å, and hollows of different stacking aren't told apart. Wavenumbers are with the slab held still, so by the reduced mass the stretch of a bond to one of its atoms is too low, by up to about half where that atom is much the lighter.", "search": "The learned potential PET-MAD relaxed 40 starts, which were made by docking it at random sites. It then tried 16 changes to the lowest. Another learned potential relaxed 96 more starts. DFT relaxed 2 of the proposed structures.", "known_errors": ["Against 9 binding energies of H, O and small molecules on Ru, Rh and Ir, derived from measurements, the mean absolute error was 0.33 eV (29% of the mean size) in rev-vdW-DF2, 0.49 (43%) in r²SCAN+rVV10, 0.33 (29%) in optB88-vdW and 0.29 (25%) in RPBE. In rev-vdW-DF2, all of them were too strong. RPBE's error is mostly that of NH₃ and two alkanes, which it binds too weakly or not at all. In rev-vdW-DF2, 7 differences between them of over 0.2 eV (0.61 on average) were 25% off, and 100% had the right sign. So rev-vdW-DF2 missed our pass mark (0.2 eV and 25%, with differences under 50% off and 85% right in sign). Trends between faces are barely tested. No measured case had a halogen, a precursor or a large ligand, or was on Mo or a compound.", "A random 75 early fragments were searched again, about three times as hard and from another seed. In rev-vdW-DF2 that found a state over 0.1 eV lower (3% of a mean formation energy) in 6 of them, by at most 0.8 eV. The larger ones among them had had about 50 to 65 starts on PET-MAD, where later ones have 112."], "first_starts_that_became_something_else_on_PET-MAD": {"SiH3Si* + 2 H*": 11, "SiHSi* + 4 H*": 6, "2 SiH2* + H*": 4, "SiH2SiH* + 2 H*": 2, "others": 12}, "formation_energy_eV": {"reaction": "2 SiH4(g) → SiH3SiH2* + 1.5 H2(g)", "rev-vdW-DF2": -2.25, "r²SCAN+rVV10": -2.47, "optB88-vdW": -2.1, "RPBE": -1.59, "range": "0.88 eV, 42% of their mean size (0.37 eV without RPBE)", "signs": "agree"}, "in_rev-vdW-DF2": {"bonded": "Si to 3 Mo; H to 1 Mo (×2)", "bonds_to_the_slab_Å": {"Si1–Mo(s)": [2.52, 2.57, 2.58], "H2–Mo(s)": [1.87], "H3–Mo(s)": [1.86]}, "own_bonds_Å": {"Si1–H2": 1.68, "Si1–H3": 1.73, "Si1–Si4": 2.35, "Si4–H5": 1.49, "Si4–H6": 1.49, "Si4–H7": 1.49}, "bader_charge_e": -0.47, "bader_charges_e": {"Si1": 0.46, "H2": -0.55, "H3": -0.51, "Si4": 2.05, "H5": -0.64, "H6": -0.64, "H7": -0.64}, "work_function_eV": {"clean": 4.84, "with_it": 4.67}, "d_band_centre_of_the_bonded_atoms_when_clean_eV": -0.21, "largest_move_of_a_slab_atom_Å": 0.12, "wavenumbers_cm-1": "53 56 99 173 184 222 390 474 491 498 529 834 909 910 963 1147 1385 1389 2143 2161 2168", "poses_and_their_eV_above_it_on_the_structures_mesh": [["Si to 3 Mo; H to 1 Mo (×2)", 0.0], ["Si to 3 Mo; H to 1 Mo (×2)", 0.02]], "structure_Å": "Si1 0.00 0.00 1.91; H2 -0.65 -1.56 1.89; H3 -1.52 0.82 1.92; Si4 0.40 0.13 4.22; H5 1.62 -0.67 4.53; H6 0.63 1.56 4.57; H7 -0.76 -0.41 5.00; Mo(s) -0.50 -1.68 0.04; Mo(s) -1.50 0.99 0.07; Mo(s) 1.34 0.95 0.00"}, "run_times": ["a search for a fragment's poses with the learned potential PET-MAD (71 atoms): 104 s on 16 vCPUs (AMD EPYC).", "relaxations with a learned potential, and not DFT (71 atoms): 9 s on one shared H100.", "rev-vdW-DF2 relaxation of a slab, 3 runs (64 to 71 atoms): 29 to 136 s each on 16 vCPUs (AMD EPYC).", "rev-vdW-DF2 single point on a slab, with a search for lower electronic states, 3 runs (64 to 71 atoms): 20 to 281 s each on 16 vCPUs (AMD EPYC).", "r²SCAN+rVV10 single point on a slab, with a search for lower electronic states, 2 runs (64 to 71 atoms): 147 to 166 s each on 16 vCPUs (AMD EPYC).", "optB88-vdW single point on a slab, with a search for lower electronic states, 2 runs (64 to 71 atoms): 41 to 42 s each on 16 vCPUs (AMD EPYC).", "RPBE single point on a slab, with a search for lower electronic states, 2 runs (64 to 71 atoms): 30 to 45 s each on 16 vCPUs (AMD EPYC).", "rev-vdW-DF2 force constants of an adsorbate by finite differences in the DFT code, 2 runs (71 atoms): 209 to 279 s each on 16 vCPUs (AMD EPYC)."]}